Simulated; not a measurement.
{"formula": "RbCuScSe3", "space_group": "Cmcm", "property": "Bader charges", "method": {"name": "r²SCAN+rVV10, with Bader's analysis of the density", "program": "our DFT code", "known_error": "In our tests on over 100 crystals, our DFT code's and VASP's mean charges of an element differed by 0.01 e in the median, and by about 0.3 e at most, in perchlorates, where our DFT code's match a calculation with all the electrons."}, "notes": ["Sites are numbered by element in the order of the structure's list, and are given only where an element's atoms differ by 0.05 e or more.", "A Bader charge is not an oxidation state: in a salt it's usually smaller, and in an alloy it also counts how the atoms share the space.", "Our own script averages the atoms' charges, and gives any maximum of the density on a bond between two like atoms of a non-metal or metalloid to those atoms.", "Electrons between the atoms, as in an electride, count as an atom's unless the density has a maximum there."], "values": {"mean_charges_e": {"Rb": 0.81, "Cu": 0.39, "Sc": 1.78, "Se": -0.99}, "charges_of_unlike_sites_e": {"Se1": -0.92, "Se2": -1.03}, "mean_basin_volumes_Å3": {"Rb": 26.8, "Cu": 13.7, "Sc": 10.6, "Se": 32.8}}, "structure": {"cell": {"a": 3.806, "b": 15.406, "c": 10.186}, "sites": [["Rb", "4c", 0, 0.2538, 0.25], ["Cu", "4c", 0, 0.5344, 0.25], ["Sc", "4a", 0, 0, 0], ["Se", "4c", 0, 0.9376, 0.25], ["Se", "8f", 0, 0.3807, 0.5546]], "relaxed_in": "r²SCAN+rVV10", "starting_structure": "a calculated one from the Alexandria database"}, "ground_state": {"method": "r²SCAN+rVV10", "program": "our DFT code", "energy_above_hull_meV_per_atom": 16, "magnetic_order": "none"}, "run_times": {"this_property": ["Our DFT code, r²SCAN+rVV10 single point with Bader charges (12 atoms, 320 k-points): 21 s on 16 vCPUs (Intel Xeon)."]}}